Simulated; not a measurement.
{"material": "amorphous Hf₀.₅Mg₀.₅O₁.₂₉N₀.₁₄ on 3C-SiC", "family": "amorphous insulators on silicon, germanium and other cubic channels", "design": {"channel": "3C-SiC", "host": "Mg", "guest": "Hf", "share": 0.5, "nitrogen": 0.1}, "what": "one cell of amorphous Hf₀.₅Mg₀.₅O₁.₂₉N₀.₁₄", "formula": "Hf23Mg23N6O60", "method": "Quenched from the melt with the learned potential PET-MAD, which also gave the vibrations, and relaxed with its cell in r²SCAN (our DFT code). The gap with vibrations is from one snapshot, so its difference from the gap at rest is noisy. A gap is at Γ. It passes over one filled level for every 20 anions, and up to as many empty ones that are spread over fewer than ten atoms. The optical permittivity is from r²SCAN in VASP.", "check_against_measurements": {"summary": "This method failed its check, against internal photoemission from one group on 12 channels and photoemission from seven groups on silicon. Between channels, a change in the insulator's conduction edge over the channel's valence edge was 0.68 eV off (root mean square), where 0.5 was allowed and predicting no change gives 0.70. A change of insulator was 0.69 eV off for electrons, against 0.64, and 0.87 for holes, against 0.92. Without silica, both were about twice as far off as predicting no change. Against internal photoemission, the conduction edges of insulators other than silica lay 0.5 eV too low on silicon, on average, and 0.5 eV too high on germanium. Barriers for holes were 0.7 eV too high on average, and Al₂O₃'s and HfO₂'s on silicon 0.9 to 2.3 eV too high. Nine of the alloy channels weren't compared, SiGe among them. The channel's gap, which the barrier for electrons subtracts, is unchecked, as are the density, the permittivity and the bonds.", "properties": {}}, "caveats": ["By our own rule, a cell is partly crystallised if its cations' strongest Bragg peak is over half a perfect crystal's. Glassy ones have 0.15 to 0.4 of it, and some lie between.", "The hybrid's gaps of these glasses can miss those of real films by about 2 eV either way. Silica's is 9.9 eV against a measured 8.9 (Afanas'ev and Stesmans, 2000)."], "quench_ps": 13.8, "partly_crystallised": false, "density_g_cm3": 6.796, "optical_permittivity_zz": 3.81, "gap_ev": {"r2scan": 3.605, "hse06": 4.463, "dielectric_dependent_pbe0": 5.303, "dielectric_dependent_pbe0_with_vibrations": 5.156}, "cations": {"Hf": {"anions_around": 6.174, "median_bond_angstrom": 2.112}, "Mg": {"anions_around": 4.696, "median_bond_angstrom": 2.025}}, "largest_force_left_ev_angstrom": 0.016, "structure_from_learned_potential": {"lattice_angstrom": [[11.177, 0.0, 0.0], [0.0, 11.177, 0.0], [0.0, 0.0, 11.177]], "sites_fractional": [["O", 0.7102, 0.7912, 0.4016], ["O", 0.051, 0.5631, 0.6481], ["O", 0.959, 0.9179, 0.9388], ["O", 0.023, 0.5018, 0.0829], ["Hf", 0.9793, 0.9862, 0.3715], ["Hf", 0.7966, 0.7002, 0.2693], ["Hf", 0.4575, 0.3357, 0.412], ["Hf", 0.4917, 0.5891, 0.2213], ["O", 0.6361, 0.7473, 0.8585], ["Mg", 0.7355, 0.8733, 0.5669], ["N", 0.7213, 0.2782, 0.4213], ["Mg", 0.2213, 0.0904, 0.4533], ["Mg", 0.6094, 0.8812, 0.1255], ["O", 0.4563, 0.896, 0.2468], ["O", 0.4708, 0.3663, 0.8705], ["Mg", 0.6769, 0.5743, 0.8024], ["Hf", 0.4467, 0.0473, 0.6], ["O", 0.5848, 0.4688, 0.3309], ["N", 0.3304, 0.668, 0.1876], ["Hf", 0.3867, 0.5259, 0.8874], ["O", 0.1159, 0.4619, 0.392], ["Hf", 0.68, 0.108, 0.3655], ["O", 0.8409, 0.6389, 0.8456], ["Hf", 0.5253, 0.5671, 0.5765], ["O", 0.9141, 0.3454, 0.5645], ["O", 0.1433, 0.1804, 0.9477], ["Hf", 0.7463, 0.4017, 0.274], ["Mg", 0.9802, 0.5028, 0.5044], ["O", 0.6211, 0.7186, 0.2006], ["O", 0.2576, 0.0348, 0.6227], ["O", 0.3199, 0.6964, 0.9455], ["O", 0.8798, 0.9729, 0.5155], ["O", 0.7272, 0.2579, 0.7354], ["Hf", 0.1905, 0.8011, 0.8436], ["O", 0.3158, 0.012, 0.0964], ["O", 0.8666, 0.5646, 0.3686], ["O", 0.6241, 0.0483, 0.2005], ["O", 0.1383, 0.2862, 0.1688], ["O", 0.2449, 0.46, 0.0087], ["Mg", 0.0919, 0.3481, 0.0063], ["Mg", 0.563, 0.0038, 0.907], ["Mg", 0.9745, 0.6852, 0.7409], ["O", 0.3912, 0.1881, 0.7294], ["Mg", 0.0327, 0.222, 0.6141], ["O", 0.4899, 0.5, 0.0622], ["N", 0.3069, 0.2675, 0.4893], ["O", 0.852, 0.1086, 0.2996], ["O", 0.0302, 0.0943, 0.7392], ["Mg", 0.9527, 0.1974, 0.1722], ["O", 0.4635, 0.6584, 0.4013], ["Mg", 0.2257, 0.8587, 0.559], ["Hf", 0.8726, 0.5396, 0.9926], ["Mg", 0.5555, 0.2419, 0.7791], ["O", 0.0565, 0.1702, 0.4396], ["O", 0.0834, 0.8202, 0.6995], ["O", 0.691, 0.2884, 0.1508], ["O", 0.487, 0.8731, 0.9972], ["Mg", 0.1747, 0.2958, 0.3517], ["Hf", 0.4264, 0.0899, 0.2142], ["O", 0.3108, 0.7646, 0.7114], ["Mg", 0.992, 0.0889, 0.915], ["Hf", 0.5691, 0.338, 0.0232], ["O", 0.8641, 0.735, 0.0669], ["Hf", 0.7231, 0.3546, 0.5903], ["O", 0.1646, 0.2897, 0.7066], ["O", 0.2107, 0.7026, 0.4827], ["O", 0.0353, 0.0291, 0.1693], ["Mg", 0.1833, 0.1184, 0.1209], ["O", 0.6069, 0.1754, 0.9404], ["N", 0.5193, 0.9693, 0.7375], ["O", 0.8298, 0.8507, 0.7233], ["Mg", 0.2285, 0.6125, 0.63], ["Hf", 0.1708, 0.6192, 0.0659], ["O", 0.5691, 0.7587, 0.5911], ["O", 0.8793, 0.1848, 0.008], ["Hf", 0.5253, 0.8248, 0.4076], ["O", 0.9175, 0.3424, 0.2674], ["O", 0.5047, 0.169, 0.3655], ["O", 0.2615, 0.4915, 0.7631], ["Hf", 0.3343, 0.3502, 0.645], ["Hf", 0.2171, 0.1205, 0.7844], ["Mg", 0.82, 0.2972, 0.8797], ["Hf", 0.7951, 0.8195, 0.8966], ["Hf", 0.3492, 0.8349, 0.0961], ["Hf", 0.2429, 0.5962, 0.3535], ["O", 0.1065, 0.641, 0.2368], ["O", 0.7208, 0.4389, 0.9349], ["O", 0.7822, 0.5387, 0.1559], ["Mg", 0.0041, 0.4954, 0.257], ["Hf", 0.4927, 0.7868, 0.7541], ["O", 0.6142, 0.996, 0.4919], ["O", 0.1632, 0.8142, 0.0588], ["Mg", 0.9671, 0.9464, 0.6679], ["N", 0.5282, 0.362, 0.5856], ["N", 0.4934, 0.5901, 0.752], ["O", 0.9186, 0.8396, 0.2711], ["O", 0.7051, 0.5294, 0.624], ["Hf", 0.9992, 0.8639, 0.1036], ["Mg", 0.0887, 0.4438, 0.7675], ["O", 0.3504, 0.509, 0.5398], ["O", 0.273, 0.1343, 0.2891], ["O", 0.3934, 0.9125, 0.4929], ["Mg", 0.7256, 0.1177, 0.0668], ["O", 0.3533, 0.4409, 0.2906], ["O", 0.1321, 0.9395, 0.4321], ["Mg", 0.9041, 0.2493, 0.4129], ["Mg", 0.3062, 0.3613, 0.1403], ["O", 0.4384, 0.2486, 0.1204], ["O", 0.0797, 0.6603, 0.9019], ["O", 0.9639, 0.4026, 0.8849], ["O", 0.7147, 0.9501, 0.9946], ["O", 0.237, 0.9664, 0.8687]]}, "structure_after_r2scan": {"lattice_angstrom": [[11.208, -0.131, -0.046], [-0.131, 11.25, 0.136], [-0.046, 0.136, 11.065]], "sites_fractional": [["O", 0.7096, 0.7855, 0.3987], ["O", 0.0498, 0.5668, 0.6479], ["O", 0.96, 0.921, 0.9414], ["O", 0.0239, 0.4987, 0.0832], ["Hf", 0.9774, 0.9854, 0.3682], ["Hf", 0.796, 0.6986, 0.2677], ["Hf", 0.4625, 0.327, 0.4094], ["Hf", 0.4933, 0.5877, 0.2194], ["O", 0.636, 0.7497, 0.8613], ["Mg", 0.7375, 0.8685, 0.5667], ["N", 0.7174, 0.2745, 0.4231], ["Mg", 0.2168, 0.0947, 0.4544], ["Mg", 0.608, 0.8825, 0.1243], ["O", 0.4584, 0.8923, 0.2471], ["O", 0.4661, 0.3666, 0.8694], ["Mg", 0.6751, 0.5782, 0.8031], ["Hf", 0.4447, 0.0492, 0.5931], ["O", 0.5863, 0.4654, 0.3273], ["N", 0.3322, 0.6662, 0.1869], ["Hf", 0.3848, 0.5254, 0.8891], ["O", 0.1162, 0.4628, 0.3947], ["Hf", 0.6812, 0.1046, 0.3662], ["O", 0.8389, 0.6419, 0.8461], ["Hf", 0.5243, 0.5671, 0.5762], ["O", 0.9134, 0.3452, 0.5657], ["O", 0.146, 0.1806, 0.947], ["Hf", 0.7469, 0.4005, 0.2719], ["Mg", 0.9809, 0.5041, 0.5039], ["O", 0.6235, 0.7158, 0.1913], ["O", 0.259, 0.0335, 0.6213], ["O", 0.3195, 0.6956, 0.9434], ["O", 0.8783, 0.9729, 0.5134], ["O", 0.7235, 0.2602, 0.735], ["Hf", 0.1915, 0.802, 0.842], ["O", 0.3151, 0.0113, 0.1016], ["O", 0.8655, 0.5621, 0.3686], ["O", 0.6212, 0.051, 0.201], ["O", 0.1359, 0.2831, 0.17], ["O", 0.2441, 0.4595, 0.0124], ["Mg", 0.093, 0.3488, 0.0055], ["Mg", 0.5658, 0.0072, 0.9024], ["Mg", 0.9732, 0.6861, 0.7397], ["O", 0.3893, 0.1876, 0.7296], ["Mg", 0.0312, 0.2218, 0.6142], ["O", 0.4893, 0.4969, 0.0619], ["N", 0.3077, 0.2696, 0.4889], ["O", 0.8518, 0.11, 0.2979], ["O", 0.0314, 0.0922, 0.7384], ["Mg", 0.9568, 0.2011, 0.1737], ["O", 0.4662, 0.6558, 0.3999], ["Mg", 0.2252, 0.8591, 0.5567], ["Hf", 0.8751, 0.5388, 0.9906], ["Mg", 0.551, 0.2469, 0.777], ["O", 0.0551, 0.1731, 0.4403], ["O", 0.0838, 0.8217, 0.6966], ["O", 0.6924, 0.2883, 0.1495], ["O", 0.4851, 0.8771, 0.9933], ["Mg", 0.1746, 0.3016, 0.3544], ["Hf", 0.4252, 0.0867, 0.2198], ["O", 0.3104, 0.7662, 0.7104], ["Mg", 0.9915, 0.0919, 0.916], ["Hf", 0.5682, 0.3378, 0.0221], ["O", 0.8671, 0.7355, 0.068], ["Hf", 0.7228, 0.3586, 0.5894], ["O", 0.1639, 0.2896, 0.7035], ["O", 0.2129, 0.7046, 0.4795], ["O", 0.0355, 0.0273, 0.1704], ["Mg", 0.1846, 0.1182, 0.1231], ["O", 0.6046, 0.178, 0.9407], ["N", 0.5209, 0.9705, 0.7316], ["O", 0.8321, 0.8501, 0.7243], ["Mg", 0.2286, 0.6156, 0.632], ["Hf", 0.172, 0.6178, 0.0658], ["O", 0.5706, 0.7581, 0.5928], ["O", 0.8812, 0.1869, 0.0078], ["Hf", 0.526, 0.8243, 0.4114], ["O", 0.9167, 0.3434, 0.2679], ["O", 0.5002, 0.1527, 0.3843], ["O", 0.258, 0.4908, 0.7654], ["Hf", 0.3327, 0.3532, 0.6443], ["Hf", 0.2188, 0.1192, 0.784], ["Mg", 0.8178, 0.2995, 0.88], ["Hf", 0.7962, 0.8208, 0.8998], ["Hf", 0.3494, 0.8359, 0.0953], ["Hf", 0.2473, 0.5961, 0.3559], ["O", 0.1076, 0.6415, 0.2359], ["O", 0.7203, 0.4377, 0.9337], ["O", 0.7838, 0.5379, 0.1528], ["Mg", 0.0033, 0.4977, 0.2583], ["Hf", 0.4931, 0.7884, 0.7554], ["O", 0.6194, 0.9855, 0.4888], ["O", 0.1652, 0.8129, 0.058], ["Mg", 0.9691, 0.9464, 0.6661], ["N", 0.5262, 0.3639, 0.5839], ["N", 0.4923, 0.5912, 0.7526], ["O", 0.9192, 0.8375, 0.273], ["O", 0.7042, 0.531, 0.6248], ["Hf", 0.0037, 0.8618, 0.1052], ["Mg", 0.0863, 0.4407, 0.7621], ["O", 0.3462, 0.5136, 0.5434], ["O", 0.2743, 0.1359, 0.2901], ["O", 0.394, 0.9105, 0.4932], ["Mg", 0.7265, 0.1196, 0.0674], ["O", 0.3537, 0.4393, 0.2932], ["O", 0.1294, 0.9428, 0.4318], ["Mg", 0.9017, 0.2482, 0.4143], ["Mg", 0.3078, 0.3593, 0.1431], ["O", 0.441, 0.2492, 0.1306], ["O", 0.0768, 0.6629, 0.903], ["O", 0.9632, 0.4038, 0.883], ["O", 0.716, 0.9527, 0.9936], ["O", 0.2399, 0.9659, 0.87]]}, "run_times": ["r²SCAN and HSE06 on the channel's crystal in our DFT code (8 atoms): 9 s on 16 vCPUs (AMD EPYC).", "melt, quench and vibrations of the glass with PET-MAD, 6 runs (112 atoms): 1,973 to 2,738 s each on 4 vCPUs (AMD EPYC).", "r²SCAN relaxation of the glass in our DFT code, 6 runs (112 atoms): 167 to 360 s each on 16 vCPUs (AMD EPYC, Intel Xeon).", "levels of the glass in our DFT code, once with HSE06 and twice with dielectric-dependent PBE0, 6 runs (112 atoms): 385 to 897 s each on 16 vCPUs (AMD EPYC, Intel Xeon).", "melt and quench of the insulator on the channel with PET-MAD, 10 runs (241 atoms): 989 to 1,797 s each on 16 vCPUs (AMD EPYC, Intel Xeon).", "r²SCAN relaxation of the stack in our DFT code, 10 runs (241 atoms): 132 to 267 s each on 16 vCPUs (AMD EPYC, Intel Xeon)."]}